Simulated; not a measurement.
{"formula": "RbIr(PO4)2", "space_group": "R-3", "property": "magnetic ground state among collinear orders", "method": {"name": "r²SCAN", "program": "The DFT code, and the DFT code for spin–orbit coupling, in r²SCAN's locally collinear form", "known_error": "On oxides and halides that come out as metals without a U in our tests, it told rightly whether a magnet has a net moment or is an antiferromagnet in 25 of 44, and gave moments to 32 of 38 that have no magnetic order. Its competing phases and elements may have used any of our builds. Put on one zero, their energies agreed within 0.13 meV per atom in nine of ten, but about one magnetic run in fifty ended in another state."}, "notes": ["The moments are spins alone, and a site's is that within a sphere whose radius is about 0.4 of its atom's shortest bond. That holds only a third to three quarters of a 4d or 5d ion's spin.", "A label such as O1 counts that element's sites, in the structure's order.", "The values with spin–orbit coupling rest on a further run, with no atom moved and the spins started along c. All the others leave it out.", "The ground state's two gaps alone don't show whether spin–orbit coupling has inverted the bands.", "Without a U, r²SCAN can turn an insulating oxide or halide with moments into a metal.", "The magnetic orders were compared without spin–orbit coupling, which is strong on Ir, and can change which is lowest.", "r²SCAN can give a metal moments that are too large, or that the real one lacks, and can choose the wrong order."], "caution": "Some of these results are doubtful; see the notes after them.", "structure": {"cell": {"a": 4.789, "c": 26.158}, "sites": [["Rb", "3a", 0, 0, 0], ["Ir", "3b", 0, 0, 0.5], ["P", "6c", 0, 0, 0.2318], ["O", "6c", 0, 0, 0.2886], ["O", "18f", 0.0158, 0.3781, 0.877]], "relaxed_in": "r²SCAN", "starting_structure": "a calculated one, made by putting other elements into a structure from the Materials Project or the Crystallography Open Database and relaxing it with the learned potential PET-OMat"}, "values": {"magnetic_order": "ferromagnetic", "kind_of_order_is_decided_in_this_method": false, "net_moment_μB_per_formula_unit": 2.0, "magnetisation_T": 0.13, "site_moments_μB": {"Ir": 0.76, "O1": 0.05, "O2": 0.11}, "spin_polarisation_at_fermi_level_percent": -100, "whole_band_gap_of_the_insulating_spin_eV": 3.61, "with_spin_orbit": {"sizes_of_spin_moments_μB": {"Ir": 0.64}, "net_spin_moment_μB_per_formula_unit": 1.63}, "without_it_on_the_same_k_points": {"sizes_of_spin_moments_μB": {"Ir": 0.76}, "net_spin_moment_μB_per_formula_unit": 2.0}, "list_of_orders": [{"order": "spins opposed in none of the Ir–Ir pairs at 4.79 Å and all at 9.15 Å", "energy_meV_per_magnetic_atom": 0.0}, {"order": "parallel spins", "energy_meV_per_magnetic_atom": 0}, {"order": "spins opposed in 2/3 of the Ir–Ir pairs at 4.79 Å and 1/3 at 9.15 Å", "energy_meV_per_magnetic_atom": 24}, {"order": "spins opposed in 2/3 of the Ir–Ir pairs at 4.79 Å and 2/3 at 9.15 Å", "energy_meV_per_magnetic_atom": 25}]}, "ground_state": {"method": "r²SCAN", "program": "The DFT code, and the DFT code for spin–orbit coupling, in r²SCAN's locally collinear form", "energy_above_hull_meV_per_atom": 13}, "notes_on_the_results": {"notes": ["By their coarse meshes of k-points, the list's energies can be several meV off.", "The polarisation is averaged over about 0.1 eV, and is negative since it favours the minority spin.", "The magnetic order is undecided, since the lowest states are too close to rank with confidence. The values are for one of them.", "This is the lowest state found from 12 collinear starts. The list's distances and energies, per Ir, are from rougher runs with fewer k-points, on one structure close to the final one.", "It is a half-metal, with its gap in the majority spin.", "By the formula's charges, its Ir has four 5d electrons, and in an octahedron spin–orbit coupling usually leaves such an ion with no moment (J = 0). So the real crystal may well have no moments on Ir, and no order of them. In our tests K₂OsBr₆ and Ba₂YIrO₆ kept their moments even with the coupling, though both are really non-magnetic (Warzanowski et al., doi:10.1103/PhysRevB.108.125120, 2023; and Hammerath et al., arXiv:1707.06027, 2017).", "The run with the coupling has a gap of 0.10 eV, and the ground state has none without it, where one under 0.05 eV counts as none. The run with the coupling was started afresh, and also from larger moments. The starts ended within 0.1 meV per atom of each other, and the first is given.", "With spin–orbit coupling, Ir's spin density can point many ways within each atom, and r²SCAN has no unique form for that. The run with it takes the locally collinear form, which follows the spin's direction at each point. The gap and Ir's spin can depend strongly on that choice, and on the code. The projected form, which is the DFT code's default and takes only the spin along one axis, tends to give narrower gaps, and the multicollinear form wider ones. None is known to be the most accurate.", "The integral of the spin density's size, whatever its direction, is 1.72 μB per formula unit with the coupling and 2.10 without it."]}}